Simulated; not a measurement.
{"formula": "Ba2Zn2Bi3", "space_group": "Cmcm", "property": "orbital make-up of the electronic states", "method": {"name": "r²SCAN+rVV10, with Löwdin's projections of the states", "program": "our DFT code", "known_error": "In our tests on 61 crystals, our DFT code and VASP agreed within 0.05 eV on a centre and 1 point on a share nine times in ten, but another choice of orbitals often changes a share by 10 to 60% of itself, and typically moves a centre by 0.1 eV, or by 0.3 for an early metal's d and 0.7 for a metal's p."}, "notes": ["Our DFT code projects the states on free atoms' orbitals, made orthogonal by Löwdin's method, and our own script averages over energy, so counts and shares are approximate.", "A shell's centre is the mean energy of the middle 80% of its filled states, over all its element's atoms, and its marks are the means around their 10% and 90% points. Its count includes its share of the bonds, so a formally empty shell has one too.", "In our tests against measurement (in arXiv:1505.05245 and arXiv:2007.11150), r²SCAN put the d states of Zn and Cd 1.6 to 3.2 eV too high.", "Energies are from the Fermi level, and states are counted down to −17 eV. A shell may have gaps between its marks, so its centre is a mean and needn't be a level. Weight in a distant band can pull a mark far out, and the centre too.", "Densities of states are of both spins, and are converged to about 5%, except beside narrow peaks and in dips. Those at the Fermi level are averaged over about 0.1 eV, so beside a steep edge they take in its tail.", "The rest of the states lies in shells that aren't named, such as most elements' outer s, or in no orbital, as between the atoms. Most metals' empty p shells aren't projected on, so their neighbours' counts and shares take in part of that weight.", "The empty d shell of Ba is projected on for the shares, and not for the counts.", "The d shell of Ba is wide enough to take in part of the neighbours' states, so its weight at the Fermi level can be too high.", "These states are calculated without spin–orbit coupling, which would split Ba 5p and Bi 6p."], "values": {"filled_shells": {"Ba 5p": {"electrons_per_atom": 6.0, "centre_eV": -14.18, "lower_mark_eV": -14.7, "upper_mark_eV": -13.6}, "Zn 3d": {"electrons_per_atom": 10.0, "centre_eV": -7.61, "lower_mark_eV": -7.9, "upper_mark_eV": -7.4}, "Bi 6s": {"electrons_per_atom": 1.9, "centre_eV": -10.92, "lower_mark_eV": -11.8, "upper_mark_eV": -7.9}, "Bi 6p": {"electrons_per_atom": 4.3, "centre_eV": -2.35, "lower_mark_eV": -5.2, "upper_mark_eV": -0.9}}, "states_at_the_fermi_level_per_eV_per_atom": 0.22, "mean_states_per_eV_per_atom_in_ranges_from_the_fermi_level": {"−1.5 to 0 eV": 0.41, "−0.3 to 0 eV": 0.21, "0 to 0.3 eV": 0.2, "0 to 1.5 eV": 0.37}, "shares_at_the_fermi_level_percent": {"Bi 6p": 54, "Ba 5d": 23, "Bi 6s": 4, "the rest": 19}, "states_at_the_fermi_level_per_eV_per_atom_of_its_element": {"Ba 5d": 0.18, "Zn 3d": 0.004, "Bi 6s": 0.019, "Bi 6p": 0.28}}, "structure": {"cell": {"a": 5.295, "b": 23.278, "c": 7.108}, "sites": [["Ba", "4c", 0, 0.0278, 0.25], ["Ba", "4c", 0, 0.836, 0.25], ["Zn", "8f", 0, 0.3015, 0.5647], ["Bi", "4c", 0, 0.2179, 0.25], ["Bi", "8f", 0, 0.4172, 0.029]], "relaxed_in": "r²SCAN+rVV10", "starting_structure": "a calculated one from the Alexandria database"}, "ground_state": {"method": "r²SCAN+rVV10", "program": "our DFT code", "energy_above_hull_meV_per_atom": 70, "magnetic_order": "none"}, "notes_on_the_results": {"notes": ["Within 1.5 eV of the Fermi level the density of states, per eV and atom and averaged over about 0.1 eV, is highest (0.72) at the upper end of that range. Within 1.5 eV of the Fermi level it is lowest (0.19) at −0.35 eV.", "The remaining notes are on the crystal's structure and ground state.", "Spin–orbit coupling takes the ground state's density of states at the Fermi level from 0.22 to 0.27 per eV per atom."]}, "run_times": {"this_property": ["Our DFT code, r²SCAN+rVV10 single point with density of states, 2 runs (14 atoms, 245 k-points, 1,690-point k-mesh for the density of states): 91 to 98 s each on 16 vCPUs (AMD EPYC).", "Of these, the runs added for the analysis of the shells (methods run: r²SCAN+rVV10) used 24 vCPU-minutes.", "Of these, the runs added for the analysis of the Fermi level (methods run: r²SCAN+rVV10) used 26 vCPU-minutes.", "A calculation may also rest on runs that weren't added for it."]}}